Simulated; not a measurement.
{"formula": "Mg2AlB6", "space_group": "Pbam", "property": "plasma frequency and Fermi velocity", "method": {"name": "r²SCAN", "program": "The DFT code and BoltzTraP2 26.3.1", "known_error": "In our tests on 28 metals, its plasma frequencies missed the measured ones by 13% in the median and were mostly too high, most of all in the magnets Fe and FeSn, at 1.7 and 2.6 times the measured."}, "notes": ["BoltzTraP2 interpolated the bands from 126 irreducible k-points. The sums over the Fermi surface are at 300 K, without spin–orbit coupling. The plasma frequency is Drude's, unscreened. All electrons are taken to have one mean free path λ, which isn't calculated. Correlations that make electrons heavier are left out."], "structure": {"cell": {"a": 8.918, "b": 11.181, "c": 3.368}, "sites": [["Mg", "4g", 0.0546, 0.1241, 0], ["Mg", "4g", 0.183, 0.4143, 0], ["Al", "4g", 0.1399, 0.6792, 0], ["B", "4h", 0.0218, 0.2874, 0.5], ["B", "4h", 0.0525, 0.5639, 0.5], ["B", "4h", 0.1005, 0.9723, 0.5], ["B", "4h", 0.13, 0.8192, 0.5], ["B", "4h", 0.2035, 0.2383, 0.5], ["B", "4h", 0.2454, 0.0779, 0.5]], "relaxed_in": "r²SCAN", "starting_structure": "a calculated one from the Open Quantum Materials Database"}, "values": {"plasma_frequency_eV": 4.95, "rms_fermi_velocity_1e5_m_per_s": 8.25, "resistivity_times_mean_free_path_1e-16_ohm_m2": 18.3, "lowest_plasma_frequency_eV": 2.52, "highest_plasma_frequency_eV": 7.78, "resistivity_times_mean_free_path_along_best_axis_1e-16_ohm_m2": 7.93, "resistivity_times_mean_free_path_along_worst_axis_1e-16_ohm_m2": 53.4}, "ground_state": {"method": "r²SCAN", "program": "dft", "energy_above_hull_meV_per_atom": 14, "magnetic_order": "none"}, "notes_on_the_results": {"notes": ["The plasma frequency is 7.78 eV along c, 2.56 along b and 2.52 along a, with a root mean square of 4.95. On their own k-mesh, these sums have 0.13 states per eV and atom at the Fermi level.", "The resistivity times λ is 7.93 × 10⁻¹⁶ Ω m² along c, 52.8 along b and 53.4 along a, with a harmonic mean of 18.3."]}, "run_times": {"this_property": ["r²SCAN single point with band energies, 3 runs (36 atoms, 144 k-points): from 10 s (bands at 50 k-points) to 28 s (bands at 320 k-points) on 16 vCPUs (AMD EPYC), summing to 57 s.", "BoltzTraP2, band interpolation and Boltzmann transport, 2 runs (36 atoms): 5 s (12 bands, 50 irreducible k-points) and 7 s (13 bands, 126 irreducible k-points) on 4 vCPUs (AMD EPYC).", "Together these used 16 vCPU-minutes."]}}